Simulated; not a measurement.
{"formula": "FeCoSn4", "space_group": "I422", "property": "surface energy and work function", "of": {"face": "(1 1 0)", "termination": "half a plane of Sn, with Sn at 1.50 Å and FeCo at 2.34 Å beneath it as cut"}, "method": {"name": "r²SCAN on a slab", "program": "dft", "known_error": "In our r²SCAN tests on four faces of Fe and Ni, work functions were 0.25 to 1.0 eV too low, and Fe's mean surface energy matched measurement; other magnets' are untested."}, "notes": ["The slab was started in the crystal's magnetic order, and no other was tried at the face.", "The surface stress is rough: in our test on one face of a metal, it went from 0.8 to 1.9 N/m with the mesh and the thickness.", "The moments are sizes, for each element's outermost atoms, however deep those lie. Each is within a sphere whose radius is about 0.4 of its atom's shortest bond, so a change in that bond at the face changes the value by that alone.", "The cut leaves half of one plane on each side, and a face that ends in a whole plane can have very different values.", "The cut breaks 44.6 Sn–Sn (3.00 to 3.47 Å), 8.1 Co–Sn (2.81 Å) and 8.1 Fe–Sn (2.81 Å) bonds per nm², for the two new faces together.", "The slab is bare and stoichiometric. A learned potential (PET-OMat) chose its cut and starting positions, from which r²SCAN relaxed it. A reconstruction may have been missed, and no other thickness was tried.", "The values leave out spin–orbit coupling.", "The remaining notes are on the crystal's structure and ground state.", "r²SCAN puts the magnetic metals Cr, Fe and Co too low in energy beside many of their compounds, so one that has been made can seem unstable, most of all where that element is among its competing phases. r²SCAN puts grey tin, the reference for Sn, about 0.1 eV per atom too far below white tin, the metal (against the real difference in Mehl et al., arXiv:2010.07168). So a metal's formation energy can be about 0.1 eV too high for each Sn atom, as our fit to measured intermetallics also finds, with a wide scatter. That changes its energy above the hull only where elemental Sn is a competing phase.", "r²SCAN can give a metal moments that are too large, or that the real one lacks, and can choose the wrong order."], "caution": "The crystal's structure or ground state is in some doubt; see the notes after the results.", "values": {"surface_energy_J_per_m2": 0.66, "work_function_eV": 4.47, "tensile_surface_stress_averaged_over_directions_N_per_m": 2.7, "outer_atoms_move_out_from_slab_middle_A": {"Sn": -0.11}, "moment_within_spheres_of_topmost_atoms_μB": {"Fe": 2.77, "Co": 1.32}, "their_moment_within_spheres_in_the_crystal_μB": {"Fe": 2.53, "Co": 1.33}}, "structure": {"cell": {"a": 6.556, "c": 5.312}, "sites": [["Fe", "2a", 0, 0, 0], ["Co", "2b", 0, 0, 0.5], ["Sn", "8j", 0.3375, 0.8375, 0.25]], "relaxed_in": "r²SCAN", "starting_structure": "a calculated one from the Materials Project", "slab": {"atoms": 48, "thickness_A": 18.5, "surface_cell": {"a": 5.31, "b": 9.28, "gamma": 90.0}}}, "ground_state": {"method": "r²SCAN", "program": "dft", "energy_above_hull_meV_per_atom": 213, "magnetic_order": "antiferromagnetic"}, "notes_on_the_results": {"notes": ["Another cut of this face gives 0.65 J/m², as the mean of its two sides.", "Another cut of this face gives 0.59 J/m², as the mean of its two sides.", "The remaining notes are on the crystal's structure and ground state.", "In its magnetic order, a distortion shifts atoms by up to 0.02 Å, which is averaged out in the structure that is given."]}, "run_times": {"this_property": ["The learned potential PET-OMat, first guess at the structure, which DFT may not use (24 atoms): 8 s on 4 vCPUs (AMD EPYC).", "The learned potential PET-OMat, screening and relaxations of candidate slabs, 3 runs (at most 96 atoms): from 59 s (1 face) to 2.8 min (8 faces) on 16 vCPUs (AMD EPYC), summing to 4.9 min.", "r²SCAN relaxation in a fixed cell, 6 runs (spin-polarised, cell with vacuum): from 2.7 min (24 atoms, 49 k-points, 5 steps) to 15 min (48 atoms, 28 k-points, 15 steps) on 16 vCPUs (AMD EPYC), summing to 58 min.", "r²SCAN single point, 8 runs (spin-polarised): from 3.1 min (24 atoms, 121 k-points, cell with vacuum) to 13 min (72 atoms, 33 k-points, cell with vacuum) on 16 vCPUs, summing to 57 min.", "r²SCAN single point (24 atoms, 484 k-points, spin-polarised): 10 min on 4 vCPUs (Intel Xeon Platinum 8259CL).", "r²SCAN single point, 2 runs (spin-polarised): 16 s (48 atoms, 264 k-points) and 27 s (24 atoms, 660 k-points) on one H100 GPU.", "Together these used 33 vCPU-hours and 43 s of an H100.", "These runs were for 6 cuts of its faces together."]}}